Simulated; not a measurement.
{"formula": "CdC4N2H4Cl2", "space_group": "C2/m", "property": "point defect", "of": {"defect": "H vacancy"}, "method": {"name": "HSE06 supercell at one k-point, with the atoms held where r²SCAN+rVV10 left them after a search in PBEsol, and corrected for its size", "program": "VASP 6.6.1, with our DFT code for the band gap and the permittivities, and pydefect 0.10.1 for the correction"}, "notes": ["Charges from +3 to −1 were calculated, in a supercell of 78 atoms whose images lie 9.9 Å apart. There, at one mean-value k-point, away from Γ, VASP relaxed nine defect structures with PBEsol, and then, with r²SCAN+rVV10, the best at each charge that the defect held. A relaxation stops, often at its first step in the second functional, once it is predicted to gain under 4 meV more in the first or 8 meV in the second, and that gain is counted. One that runs out of steps may have up to 50 meV left. The size correction (after Kumagai and Oba) uses a static permittivity of 4.3 to 5.3 by axis.", "Only the nearest neighbours are listed, so longer bonds may be left out.", "The remaining notes are on the crystal's structure and ground state.", "The gap in r²SCAN+rVV10 is typically 20 to 30% too narrow, by our tests."], "caution": "Some of these results are doubtful; see the notes after them.", "values": {"host_band_gap_eV": 3.85, "stable_charges": [1, 0, -1], "transition_levels": [{"charges": "+1/0", "above_valence_band_eV": 2.85, "below_conduction_band_eV": 1.0}, {"charges": "0/-1", "above_valence_band_eV": 3.54, "below_conduction_band_eV": 0.3}]}, "structure": {"cell": {"a": 11.722, "b": 7.524, "c": 3.725, "beta": 94.37}, "sites": [["Cd", "2a", 0, 0, 0], ["C", "8j", 0.0912, 0.4078, 0.9104], ["N", "4g", 0, 0.3164, 0], ["H", "8j", 0.1647, 0.3332, 0.8348], ["Cl", "4i", 0.1578, 0, 0.537]], "relaxed_in": "r²SCAN+rVV10", "starting_structure": "a measured one from the Crystallography Open Database"}, "ground_state": {"method": "r²SCAN+rVV10", "program": "our DFT code", "energy_above_hull_meV_per_atom": 196, "magnetic_order": "none"}, "notes_on_the_results": {"notes": ["VASP then ran HSE06 on three of the defect's structures and on the perfect cell, with the atoms held. Those are the states that were stable in r²SCAN or might become so, and the hybrid hasn't tested any other charge. The valence-band top is the perfect cell's highest level, moved by r²SCAN's step from its k-point to the true top, and the gap of 3.8 eV is HSE06's by our DFT code.", "As the Fermi level rises through the gap, the defect's charge goes from +1 to 0, then −1. (+1/0) lies 2.85 eV above the valence-band top and 1.00 eV below the conduction-band bottom. (0/−1) lies 3.54 eV above the valence-band top and 0.30 eV below the conduction-band bottom.", "Counting from the valence-band top, the study from r²SCAN+rVV10's energies, in the same gap, has (+1/0) at 2.50 eV; (0/−1) at 3.54 eV.", "At a charge of +1, one Cl atom nearby moves 1.8 Å towards the site, and then has 1 C at 1.72 Å. At a charge of 0, with one unpaired electron and 71% of the atoms' spin on one C, its nearest C (at first 1.08 Å away) moves about 0.05 Å outwards. At a charge of −1, its nearest C (at first 1.08 Å away) moves about 0.1 Å inwards.", "In the study in r²SCAN, the last electron at a charge of −1 is bound hardly more deeply, if at all, than one that traps itself in the perfect crystal, which gains 0.36 eV with its self-interaction avoided. So it may belong or pass to the host, and that charge may not be stable. HSE06 often makes so wide a gap too narrow, by a few tenths of an eV or, in the widest, by over 2 eV, so levels may lie further from one edge or both than is given, and one just inside the true gap may be missed."], "on_the_method": {"known_error": "This sort of defect wasn't checked systematically, but donors' levels deeper than 0.1 eV were 0.3 eV from measured ones on average, and anion vacancies' 0.5 eV."}}, "run_times": {"this_property": ["Our DFT code, r²SCAN single point, 2 runs (13 atoms): 7 s (54 k-points) and 14 s (240 k-points) on 4 vCPUs (AMD EPYC).", "Our DFT code, r²SCAN single point with band energies (13 atoms, 54 k-points, bands at 118 k-points): 6 s on 16 vCPUs (AMD EPYC).", "Our DFT code, r²SCAN single point with band energies, 2 runs (13 atoms, 54 k-points): 6 s (bands at 35 k-points) and 6 s (bands at 15 k-points) on 4 vCPUs (AMD EPYC).", "Our DFT code, HSE06 single point with band energies (13 atoms, 54 k-points, bands at 4 k-points): 40 s on 16 vCPUs (Intel Xeon).", "Our DFT code, r²SCAN single point with band energies (13 atoms, 135 k-points, bands at 4 k-points): 11 s on 4 vCPUs (AMD EPYC).", "Our DFT code, r²SCAN DFPT Γ-point phonons, permittivity and Born charges with their ground state (13 atoms, 54 k-points, further k-points of its own for the field's response): 19 s on 16 vCPUs (AMD EPYC).", "pydefect, finite-size charge corrections, 10 runs: 2 to 3 s each on 4 vCPUs, summing to 23 s.", "Its runs, timed or not, include those on the perfect crystal, and the semilocal search for the defect's structures."]}}